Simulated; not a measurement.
{"formula": "Bi2NiCoO6", "space_group": "P2_1/c", "property": "magnetic moments under pressure", "method": {"name": "r²SCAN+U (U = 2.4 eV on Ni and 2.3 eV on Co), from cells of slightly less and more volume with the shape and atoms relaxed, at 0 K", "program": "dft", "known_error": "In our tests of r²SCAN on three strongly magnetic metals, the net moment's fall with pressure was within 12% of the measured one in two of them, but three times too small in YFe₂, and in 29 crystals whose d ln m/d ln V was 1 or more, another meta-GGA found no magnetic order in half, and typically differed by a factor of two in the rest."}, "notes": ["The values leave out spin–orbit coupling.", "The remaining notes are on the crystal's structure and ground state.", "r²SCAN+U can choose the wrong magnetic order, or give one to a crystal that really has none."], "caution": "Some of these results are doubtful; see the notes after them.", "values": {"log_moment_slope_with_log_volume": 1.76, "hydrostatic_bulk_modulus_GPa": 171}, "structure": {"cell": {"a": 5.3, "b": 5.612, "c": 9.226, "beta": 124.72}, "sites": [["Bi", "4e", 0.2361, 0.0607, 0.7473], ["Ni", "2a", 0, 0, 0], ["Co", "2d", 0.5, 0, 0.5], ["O", "4e", 0.1561, 0.1846, 0.4573], ["O", "4e", 0.2672, 0.7078, 0.45], ["O", "4e", 0.3592, 0.0349, 0.2583]], "relaxed_in": "r²SCAN+U (U = 2.4 eV on Ni and 2.3 eV on Co)", "starting_structure": "a calculated one from the Alexandria database"}, "ground_state": {"method": "r²SCAN+U", "program": "dft", "energy_above_hull_meV_per_atom": 61, "magnetic_order": "ferromagnetic"}, "notes_on_the_results": {"notes": ["With 2% less and more volume (steps of 0.02 in ln V), and the shape and atoms relaxed, in the same magnetic order, the pressure changes by +3.65 and −3.18 GPa, which is a bulk modulus of 171 GPa. Each 1% of volume changes a by 0.28%, b by 0.40% and c by 0.32%, and the angles too.", "The integral of the spin density's size, which is 0.29 μB per atom, changes by −3.30% when squeezed and by +3.72% when stretched, so d ln m/d ln V is 1.76. The net moment changes by +0.038 and −0.055 μB per formula unit.", "Its elastic constants didn't settle whether the structure is mechanically stable, and these results are for it with its symmetry kept.", "The remaining notes are on the crystal's structure and ground state.", "The crystal comes out as a metal with its U, which suits insulators: a U favours moments, and an order of charges or orbitals that would open a gap can be missed."]}, "run_times": {"this_property": ["r²SCAN+U relaxation in a fixed cell, 9 runs (20 atoms, 420 k-points, spin-polarised): from 80 s (2 steps) to 2.9 min (6 steps) on 16 vCPUs (AMD EPYC), summing to 21 min."]}}